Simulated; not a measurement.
{"formula": "AgCu3O2", "space_group": "R-3m", "property": "point defect", "of": {"defect": "Mg on Cu's site"}, "method": {"name": "DD-RSH-CAM supercell at one k-point, with the atoms held where r²SCAN left them after a search in PBEsol, and corrected for its size", "program": "VASP 6.6.1, with our DFT code for the band gap and the permittivities, and pydefect 0.10.1 for the correction", "known_error": "Seventeen donors' levels were 0.19 eV from measured ones on average, but the six deeper than 0.1 eV were 0.4 off and the worst 1.7."}, "notes": ["Charges from +1 to −1 were calculated, in a supercell of 54 atoms whose images lie 9.8 Å apart. There, at one mean-value k-point, away from Γ, VASP relaxed nine defect structures with PBEsol, and then, with r²SCAN, the best at each charge that the defect held. A relaxation stops, often at its first step in the second functional, once it is predicted to gain under 4 meV more in the first or 8 meV in the second, and that gain is counted. One that runs out of steps may have up to 50 meV left. The size correction (after Kumagai and Oba) uses a static permittivity of 7.6 to 10.5 by axis.", "Only the nearest neighbours are listed, so longer bonds may be left out.", "The remaining notes are on the crystal's structure and ground state.", "r²SCAN binds monovalent Cu in oxides too weakly against divalent Cu and the metal, by about 0.1 eV for each Cu atom in our test against measurement. So it makes Cu₂O unstable against CuO and Cu, though the real one is stable.", "r²SCAN puts Cu's and Ag's filled d levels too high, so such a compound's gap is typically 0.8 to 1.5 eV too narrow, and can close."], "caution": "Some of these results are doubtful; see the notes after them.", "values": {"host_band_gap_eV": 2.33, "stable_charges": [1, 0], "further_charges_may_be_stable": true, "transition_levels": [{"charges": "+1/0", "above_valence_band_eV": null, "below_conduction_band_eV": null}]}, "structure": {"cell": {"a": 5.671, "c": 9.123}, "sites": [["Ag", "3a", 0, 0, 0], ["Cu", "9e", 0.5, 0, 0], ["O", "6c", 0, 0, 0.2457]], "relaxed_in": "r²SCAN", "starting_structure": "a calculated one from the Open Quantum Materials Database"}, "ground_state": {"method": "r²SCAN", "program": "our DFT code", "energy_above_hull_meV_per_atom": 77, "magnetic_order": "none"}, "notes_on_the_results": {"notes": ["VASP then ran DD-RSH-CAM on three of the defect's structures and on the perfect cell, with the atoms held. Those are the states that were stable in r²SCAN or might become so, and the hybrid hasn't tested any other charge. The valence-band top is the perfect cell's highest level, moved by r²SCAN's step from its k-point to the true top, and the gap of 2.3 eV is DD-RSH-CAM's by our DFT code. DD-RSH-CAM's share of exact exchange falls from 100% at short range to 13% at long range, which is the inverse of the crystal's electronic permittivity, and is half way between at 0.4 Å. In our tests DD-RSH-CAM gives Cu₂O its measured gap, but makes those of CuCl, CuBr and CuI 0.5 to 0.8 eV too wide.", "A carrier that is widely spread in r²SCAN isn't shown to be localised in the hybrid. In so small a cell its exchange with itself and the size correction then make its level too deep, so that isn't settled.", "As the Fermi level rises through the gap, the defect's charge goes from +1 to 0. (+1/0) isn't settled, and came out 1.57 eV above the valence-band top and 0.75 eV below the conduction-band bottom. No negative state was found to be stable in the gap (though the crossing (0/−1) lies only 0.27 eV inside the conduction band).", "Counting from the valence-band top, the study from r²SCAN's energies, in HSE06's gap of 1.9 eV, has (+1/0) at 1.81 eV. That puts (+1/0) 0.14 eV below HSE06's conduction-band bottom.", "At a charge of +1, it has 2 O at 1.87 to 1.91 Å, where Cu had 2 O at 1.82 Å, and lies 0.7 Å off the site. At a charge of 0, with one unpaired electron and 48% of the atoms' spin on seven Cu, it has 2 O at 1.90 to 1.93 Å, where Cu had 2 O at 1.82 Å, and lies 0.7 Å off the site.", "At a charge of −1 the extra electrons spread widely from each of the search's usual starting structures that settled in PBEsol, whose conduction band lies too low. So two distorted starting structures were relaxed again at a k-point where that band lies 0.26 eV higher. None gave a settled structure with those electrons localised in the gap. A DX centre isn't ruled out.", "The remaining notes are on the crystal's structure and ground state.", "The crystal's relaxation moved far from the starting structure."]}, "run_times": {"this_property": ["Our DFT code, r²SCAN DFPT permittivity and Born charges with their ground state (6 atoms, 7×7×7 k-mesh, further k-points of its own for the field's response): 13 s on 16 vCPUs (AMD EPYC).", "Our DFT code, RPA@r²SCAN dielectric matrix at one q-point with its ground state (6 atoms, 9 k-points, 760 empty bands, 150 eV screening cutoff): 21 s on 4 vCPUs (Intel Xeon).", "Our DFT code, DD-RSH-CAM single point (6 atoms, 175 k-points): 40 s on 16 vCPUs (Intel Xeon).", "Our DFT code, DD-RSH-CAM's screened stand-in single point with band energies (6 atoms, 175 k-points, bands at 4 k-points): 37 s on 16 vCPUs (AMD EPYC).", "Our DFT code, r²SCAN single point (6 atoms, 5×5×5 k-mesh): 5 s on 4 vCPUs (Intel Xeon).", "Our DFT code, HSE06 single point with band energies (6 atoms, 175 k-points, bands at 4 k-points): 43 s on 16 vCPUs (AMD EPYC).", "Our DFT code, r²SCAN single point with band energies (6 atoms, 200 k-points, bands at 4 k-points): 5 s on 4 vCPUs (Intel Xeon).", "Our DFT code, r²SCAN DFPT Γ-point phonons, permittivity and Born charges with their ground state (6 atoms, 7×7×7 k-mesh, further k-points of its own for the field's response): 22 s on 16 vCPUs (AMD EPYC).", "pydefect, finite-size charge corrections, 11 runs: 2 to 3 s each on 4 vCPUs, summing to 23 s.", "Its runs, timed or not, include those on the perfect crystal, and the semilocal search for the defect's structures."]}}